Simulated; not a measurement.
{"formula": "HfTiCu", "space_group": "I4mm", "property": "Bader charges", "method": {"name": "r²SCAN, with Bader's analysis of the density", "program": "our DFT code", "known_error": "In our tests on over 100 crystals, our DFT code's and VASP's mean charges of an element differed by 0.01 e in the median, and by about 0.3 e at most, in perchlorates, where our DFT code's match a calculation with all the electrons."}, "notes": ["A Bader charge is not an oxidation state: in a salt it's usually smaller, and in an alloy it also counts how the atoms share the space.", "Our own script averages the atoms' charges, and gives any maximum of the density on a bond between two like atoms of a non-metal or metalloid to those atoms.", "Electrons between the atoms, as in an electride, count as an atom's unless the density has a maximum there.", "The values leave out spin–orbit coupling."], "caution": "The crystal's structure or ground state is in some doubt; see the notes after the results.", "values": {"mean_charges_e": {"Hf": 0.3, "Ti": 0.92, "Cu": -1.22}, "mean_basin_volumes_Å3": {"Hf": 19.4, "Ti": 12.6, "Cu": 18.5}}, "structure": {"cell": {"a": 3.057, "c": 10.813}, "sites": [["Hf", "2a", 0, 0, 0], ["Ti", "2a", 0, 0, 0.3161], ["Cu", "2a", 0, 0, 0.6737]], "relaxed_in": "r²SCAN", "starting_structure": "a calculated one from the Open Quantum Materials Database"}, "ground_state": {"method": "r²SCAN", "program": "our DFT code", "energy_above_hull_meV_per_atom": 17, "magnetic_order": "none"}, "notes_on_the_results": {"notes": ["The remaining notes are on the crystal's structure and ground state.", "Another structure of this formula, one from OQMD in space group P4/nmm, lies 6 meV per atom below the crystal."]}, "run_times": {"this_property": ["Our DFT code, r²SCAN single point with Bader charges (3 atoms, 4,096 k-points): 38 s on 4 vCPUs (AMD EPYC)."]}}